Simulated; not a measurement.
{"material": "A free film of polar orthorhombic (Pca2₁) HfO2 with (011) faces, 8 layers of cations thick, in a 1×2 cell, at its crystal's own lattice, with 1 × (O²⁻ added on the polarisation's positive face and O²⁻ taken off on its negative one) in the cell", "series": ["A free film of a compound in the phase polar orthorhombic (Pca2₁) with (011) faces, 8 layers of cations thick, in a 1×2 cell, at its crystal's own lattice, with 1 × (O²⁻ added on the polarisation's positive face and O²⁻ taken off on its negative one) in the cell. What changes is the compound.", "A free film of polar orthorhombic (Pca2₁) HfO2 with (011) faces, in a 1×2 cell, at its crystal's own lattice, with 1 × (O²⁻ added on the polarisation's positive face and O²⁻ taken off on its negative one) in the cell. What changes is the thickness.", "A free film of polar orthorhombic (Pca2₁) HfO2 with (011) faces, 8 layers of cations thick, in a 1×2 cell, at its crystal's own lattice. What changes is what cancels the polarisation's bound charge."], "method": "Plane-wave PAW DFT in VASP 6.6.1, with static nuclei and a 600 eV cutoff, on a neutral periodic film of Hf32O64 with 14 Å of vacuum and a dipole correction. It was cut from the crystal's r²SCAN+rVV10 structure (indexed on a cell of 5.225, 5.015 and 5.038 Å at 90.0°, 90.0° and 90.0°), with a face of 5.225 × 14.217 Å at 90.0°. Energies are on a 2×1 k-mesh that is shifted off Γ. Levels are on a 2×1 one with Γ, which can miss a band's edge, and so are HSE06's energies, as differences from r²SCAN+rVV10's. One-shot HSE06 is HSE06's energy and levels on r²SCAN+rVV10's orbitals, without self-consistency. There is no vibrational energy, substrate or electrode. The learned potential PET-MAD, with an electrostatic term of ours, relaxed 738 arrangements of a face on 1 cut of the crystal, with the inside held, and then 37 whole films. It also relaxed 3 starts made from the forms that like films take at another thickness or strain, in a smaller cell or in a like compound. With steps from PET-MAD, r²SCAN+rVV10 relaxed 5 structures, and this is the lowest that keeps the phase. The others ended +0.13, +0.14, +0.14 and +0.56 eV from it. No larger cell was searched, and no other phase unless this film or a like one fell into it. Its cations were cut only as they can be in the face's smallest cell. Every atom was free, with no symmetry. The other functionals' values are single points on that structure and on its crystal's. By our own marks, a film keeps its phase if at most a twentieth of its middle layers' bonds break, as few are new, and as vectors they lie within 0.35 Å of the crystal's on average. A bond that moves by over 1.2 Å counts as broken.", "known_errors": ["We have no measured energy for this sort of ending.", "The crystals' ionisation energies in HSE06, one-shot or self-consistent, against 9 from photoemission on oxides and GaN: 7% off on average (our mark is 10%), and 3 are too large in size; the changes between them are 71% off (mark 50%), and 24 of 27 go the right way. This missed our marks.", "A search with twice the effort, from another seed, found a lower form, by over 0.02 J/m², in 3 of 34 films with an ending or moved ions that keep their phase. The largest gain was 0.09 J/m², or 8% of their mean surface energy.", "The records give the forms so found, but a film with no such start may have missed as much.", "In PBEsol, Quantum ESPRESSO's energies for each area differ from VASP's by 1.1% on average, in 82 of our bare films.", "On average over the 348 of our bare HfO2 films that had both, one-shot HSE06 differs from self-consistent HSE06 by 0.3% in the energy for each area, +0.05 eV (+0.6%) in the ionisation energy and +0.13 eV (+2.5%) in the gap.", "Another code, our DFT code, with its own PAW files, puts the polar, antipolar and tetragonal crystals' r²SCAN+rVV10 energies over the monoclinic's within 2.1 meV per cation of VASP's, and within 3.5%."], "doubts": ["Some of these results are doubtful; see the notes after them."], "thickness_at_the_crystal's_density_nm": 1.42, "r²SCAN+rVV10_phase": "Of the 162 bonds that its middle has as cut, it has broken 0, and it has made 1 new. As vectors they lie 0.18 Å from the crystal's. The coordination there is 6.8. So it keeps its phase.", "energies": {"about": "The film's energy over that of its crystal, for the area of its two faces, so it's their mean.", "surface_energy_J_per_m2": {"r²SCAN+rVV10": 1.984, "r²SCAN": 1.731, "PBEsol": 1.607, "LDA": 1.84, "one-shot HSE06": 1.594, "spread_as_percent_of_the_main_value": 20}, "the_compound's_usual_phase": "monoclinic (P2₁/c)", "the_film's_energy_over_that_phase's_crystal_meV_per_cation": {"r²SCAN+rVV10": 619.6, "r²SCAN": 563.3, "PBEsol": 525.6, "LDA": 581.8, "one-shot HSE06": 533.7}, "its_own_crystal's_part_of_that_meV_per_cation": {"r²SCAN+rVV10": 44.8, "r²SCAN": 61.7, "PBEsol": 60.0, "LDA": 48.6, "one-shot HSE06": 71.9}, "energy_of_the_change_from_the_bare_film_eV": {"for": "each pair of charges", "r²SCAN+rVV10": -1.595, "r²SCAN": -1.455, "PBEsol": -1.356, "LDA": -1.294, "one-shot HSE06": -1.267, "methods_agree_on_the_sign": "yes"}}, "r²SCAN+rVV10_stress": {"about": "The film's stress beyond its crystal's, as the mean of its two faces. It's positive where a face would shrink, and x is along the cell's first axis.", "surface_stress_N_per_m": {"xx": -0.73, "yy": 5.65, "xy": -0.32}}, "r²SCAN+rVV10_polarisation": {"the_crystal's_bound_charge_by_formal_charges": "1.82 e on each face of the cell (39 μC/cm²), positive on the bottom", "opposite_charge_of_the_moved_ions_e": 2, "cations'_mean_shift_against_the_anions_along_x_y_and_the_normal_A": {"in_the_crystal": [0.0, 0.204, -0.203], "in_the_film's_middle": [0.003, 0.227, -0.223]}, "about_that_shift": "The film's is the crystal's, plus the mean change in each middle cation's offset from the centre of the 8 anions that are its nearest in the unstrained crystal.", "that_shift_in_the_middle_along_the_crystal's_as_percent_of_it": 111}, "levels_eV": {"the_top's_vacuum_over_the_bottom's": {"r²SCAN+rVV10": 0.23, "r²SCAN": 0.23, "PBEsol": 0.21, "LDA": 0.22}, "about_the_edges": "Against the vacuum beside each face. The film's own edges are its last filled and first empty levels, wherever in the film they lie. The crystal's edges are those of the bulk, placed by the mean potential at the middle layers' cations, so they leave out surface states and confinement.", "the_film's_own_edges": {"r²SCAN+rVV10": {"top": {"ionisation_energy": 5.81, "electron_affinity": 2.44}, "bottom": {"ionisation_energy": 5.58, "electron_affinity": 2.22}, "gap": 3.37}, "one-shot HSE06": {"top": {"ionisation_energy": 6.56, "electron_affinity": 2.09}, "bottom": {"ionisation_energy": 6.34, "electron_affinity": 1.86}, "gap": 4.47}}, "the_crystal's_edges": {"r²SCAN+rVV10": {"top": {"ionisation_energy": 6.65, "electron_affinity": 1.64}, "bottom": {"ionisation_energy": 6.43, "electron_affinity": 1.42}, "gap": 5.01}, "one-shot HSE06": {"top": {"ionisation_energy": 7.41, "electron_affinity": 1.13}, "bottom": {"ionisation_energy": 7.18, "electron_affinity": 0.91}, "gap": 6.27}}, "change_in_the_crystal's_ionisation_energy_from_the_bare_film_as_the_faces'_mean": {"r²SCAN+rVV10": 0.19, "one-shot HSE06": 0.19, "methods_agree_on_the_sign": "yes"}}, "r²SCAN+rVV10_structure": {"about": "Coordinations are Hoppe's effective ones, with their weighted bond lengths. An anion's charge is Bader's, with its hydrogens'. A face's anions are those down to 1.2 Å under its outer layer of cations.", "space_group_within_0.05_A": "P1", "its_cut_leaves_two_like_faces": false, "the_crystal": {"coordination": 6.8, "bond_A": 2.131, "bader_charge_e": 2.66, "anions": ["8 O on 3 cations at 2.10 Å, -1.32 e", "8 O on 4 cations at 2.17 Å, -1.34 e"]}, "layers_of_cations_from_the_top": {"coordination": [5.0, 6.4, 6.6, 6.8, 6.8, 6.9, 6.8, 5.2], "bond_A": [2.058, 2.125, 2.127, 2.13, 2.136, 2.143, 2.144, 2.069], "bader_charge_e": [2.59, 2.65, 2.65, 2.66, 2.66, 2.66, 2.65, 2.58]}, "spacings_between_them_A": [1.602, 1.869, 1.743, 1.801, 1.725, 1.868, 1.478], "their_changes_from_the_crystal's_percent": [-9.8, 5.1, -1.9, 1.4, -2.9, 5.1, -16.8], "each_face's_anions_and_any_foreign_ones_inside": {"top": ["3 O on 2 cations at 2.01 Å, -1.27 e", "6 O on 3 cations at 2.11 Å, -1.31 e"], "bottom": ["2 O on 2 cations at 2.01 Å, -1.28 e", "6 O on 3 cations at 2.13 Å, -1.31 e"]}, "cell_A": [[5.225, 0.0, 0.0], [0.0, 14.217, 0.0], [0.0, 0.0, 27.9]], "fractional_positions": {"O": "0.5133 0.9837 0.7487; 0.3997 0.4894 0.7473; 0.2456 0.7493 0.7340; 0.2838 0.2447 0.7300; 0.8609 0.4340 0.7261; 0.7211 0.7345 0.7226; 0.7512 0.2228 0.7216; 0.1354 0.0977 0.6860; 0.1221 0.6088 0.6826; 0.2037 0.8822 0.6711; 0.2404 0.3755 0.6665; 0.6337 0.5777 0.6656; 0.6387 0.0706 0.6613; 0.7241 0.8723 0.6612; 0.7337 0.3499 0.6533; 0.3606 0.7383 0.6252; 0.3630 0.2300 0.6209; 0.8528 0.7103 0.6046; 0.2645 0.5048 0.6038; 0.8807 0.1889 0.6038; 0.2685 0.0026 0.6004; 0.7579 0.4847 0.5939; 0.7631 0.9799 0.5867; 0.1273 0.3601 0.5576; 0.1313 0.8594 0.5573; 0.6331 0.3185 0.5409; 0.2297 0.6335 0.5404; 0.6218 0.8216 0.5370; 0.2466 0.1284 0.5370; 0.7320 0.6131 0.5309; 0.7436 0.1082 0.5255; 0.3733 0.4863 0.4987; 0.3814 0.9815 0.4938; 0.2603 0.2575 0.4770; 0.8648 0.4566 0.4767; 0.2661 0.7550 0.4735; 0.8849 0.9359 0.4728; 0.7690 0.2370 0.4657; 0.7604 0.7326 0.4642; 0.1125 0.1033 0.4390; 0.1339 0.6094 0.4295; 0.2504 0.3893 0.4180; 0.6147 0.0534 0.4131; 0.6134 0.5686 0.4100; 0.2414 0.8781 0.4063; 0.7440 0.3621 0.4050; 0.7373 0.8549 0.3963; 0.4181 0.2189 0.3882; 0.9120 0.1589 0.3559; 0.8486 0.6851 0.3546; 0.3064 0.7365 0.3500; 0.2645 0.0124 0.3466; 0.2457 0.4985 0.3425; 0.1032 0.3189 0.3405; 0.7398 0.4790 0.3343; 0.7534 0.9865 0.3328; 0.6063 0.2759 0.3058; 0.6814 0.8084 0.2901; 0.1691 0.8771 0.2858; 0.2554 0.1407 0.2821; 0.2487 0.6202 0.2761; 0.7658 0.6138 0.2727; 0.7760 0.1173 0.2683; 0.0178 0.3777 0.2513", "Hf": "0.4406 0.6169 0.7226; 0.4796 0.1177 0.7205; 0.4905 0.8549 0.7195; 0.5296 0.3622 0.7195; 0.0028 0.7465 0.6704; 0.0292 0.2439 0.6701; 0.9576 0.4822 0.6629; 0.9693 0.9923 0.6490; 0.4601 0.3722 0.5998; 0.4657 0.8688 0.5972; 0.5254 0.6171 0.5961; 0.5373 0.1176 0.5915; 0.0301 0.5009 0.5391; 0.9753 0.2381 0.5323; 0.9602 0.7417 0.5323; 0.0403 0.9994 0.5309; 0.4684 0.6202 0.4725; 0.5350 0.3662 0.4714; 0.4724 0.1270 0.4686; 0.5326 0.8668 0.4639; 0.0302 0.7510 0.4113; 0.0426 0.2478 0.4094; 0.9579 0.4915 0.4051; 0.9632 0.9952 0.4031; 0.4653 0.3664 0.3539; 0.4725 0.8760 0.3387; 0.5431 0.1264 0.3368; 0.5217 0.6118 0.3318; 0.0047 0.7353 0.2935; 0.0391 0.0211 0.2877; 0.9698 0.2483 0.2849; 0.0093 0.5021 0.2831"}}, "notes_on_the_results": {"doubts": ["The bare film that its change counts from is only metastable, 0.36 J/m² over one that has left the phase, in r²SCAN+rVV10."]}, "run_times": ["a crystal's r²SCAN+rVV10 relaxation in VASP, with steps from PET-MAD, 6 runs (12 atoms): 264 to 519 s each on 8 vCPUs (AMD EPYC).", "a search of the faces with the learned potential PET-MAD, 5 runs (48 to 96 atoms): 299 to 912 s each on 16 vCPUs (AMD EPYC, Intel Xeon).", "a film's r²SCAN+rVV10 relaxation in VASP, with steps from PET-MAD, 5 runs (96 atoms): 816 to 2,698 s each on 32 vCPUs (AMD EPYC).", "relaxations with the learned potential PET-MAD, 3 runs (48 to 96 atoms): 46 to 75 s each on 8 vCPUs (AMD EPYC).", "a film's single points in VASP, in r²SCAN+rVV10, r²SCAN, PBEsol and the LDA, with Bader's charges by critic2 (96 atoms): 2,098 s on 32 vCPUs (AMD EPYC).", "a film's one-shot HSE06 single point in VASP, after one in r²SCAN+rVV10 (96 atoms): 2,319 s on 32 vCPUs (AMD EPYC).", "a crystal's single points in VASP, in r²SCAN+rVV10, r²SCAN, PBEsol and the LDA, with Bader's charges by critic2, 2 runs (12 to 24 atoms): 176 to 388 s each on 16 vCPUs (AMD EPYC).", "a crystal's one-shot HSE06 single point in VASP, after one in r²SCAN+rVV10 (24 atoms): 172 s on 16 vCPUs (AMD EPYC).", "a crystal's single points in VASP, in r²SCAN+rVV10, r²SCAN, PBEsol and the LDA, with Bader's charges by critic2, 2 runs (12 atoms): 138 to 257 s each on 8 vCPUs (AMD EPYC, Intel Xeon).", "a crystal's one-shot HSE06 single point in VASP, after one in r²SCAN+rVV10, 3 runs (12 atoms): 124 to 135 s each on 8 vCPUs (AMD EPYC, Intel Xeon).", "a crystal's r²SCAN+rVV10 relaxation in VASP, with steps from PET-MAD, 3 runs (12 to 24 atoms): 415 to 482 s each on 16 vCPUs (AMD EPYC).", "a film's r²SCAN+rVV10 relaxation in VASP, with steps from PET-MAD, 7 runs (48 atoms): 520 to 2,194 s each on 16 vCPUs (AMD EPYC, Intel Xeon).", "a film's single points in VASP, in r²SCAN+rVV10, r²SCAN, PBEsol and the LDA, with Bader's charges by critic2 (48 atoms): 600 s on 16 vCPUs (Intel Xeon).", "a film's one-shot HSE06 single point in VASP, after one in r²SCAN+rVV10 (48 atoms): 608 s on 16 vCPUs (Intel Xeon).", "a film's HSE06 single point in VASP, after one in r²SCAN+rVV10 (48 atoms): 4,595 s on 32 vCPUs (AMD EPYC).", "a crystal's HSE06 single point in VASP, after one in r²SCAN+rVV10 (12 atoms): 711 s on 32 vCPUs (AMD EPYC)."]}